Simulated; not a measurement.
{"conductor": "Ru (hcp)", "grain_boundary": "asymmetric 53° boundary (12 -10 -2 3)/(-4 -6 10 13)", "guest": "O", "series": ["One O atom in each repeat of the asymmetric 53° boundary (12 -10 -2 3)/(-4 -6 10 13) of Ru (hcp)"], "method_of_the_energies": "Plane-wave PAW DFT in our DFT code, at 0 K, without vibrations or spin–orbit coupling. The periodic cell has 288 atoms, and two boundaries about 15 Å apart, which an inversion makes alike. r²SCAN relaxed its atoms (to 0.015 eV/Å, on a coarser mesh, and without the program's test for saddles) and its third vector. The energies are single points on a mesh of 16 k-points in the whole zone, in a single layer along the normal, with a Gaussian smearing of 0.15 eV extrapolated to none, and with the search for lower electronic states on. Those in PBEsol and RPBE are on r²SCAN's structures, scaled evenly to each method's own bulk volume. The plane waves fade out smoothly around 540 eV in r²SCAN, 510 eV in PBEsol and 510 eV in RPBE. The segregation energy is the cost of moving the guest to the boundary from the perfect crystal, so a negative one favours the boundary. In the perfect crystal the guest has the lowest of 3 forms that r²SCAN relaxed, in holes that a learned potential proposed or in an atom's place. That cell is fixed, and has 144 sites and 66 k-points. Any of the host's atoms that are gained or lost count at the bulk's energy. The clean boundary has the same cutoffs and k-points.", "method_of_the_resistance": "Landauer transmission at zero bias between two semi-infinite perfect crystals, from plane-wave PAW DFT in our DFT code, in r²SCAN, PBEsol and LAK (the meta-GGA of Lebeda, Aschebrock and Kümmel), all on one structure. The junction's potential comes from a slab of 432 atoms, with about 15 Å or more of each crystal, k-points that span 38 Å or more, a Gaussian smearing of 0.1 eV and no search for lower electronic states. Each crystal's potential comes from a bulk run of its own. The plane waves fade out smoothly around 540 eV in r²SCAN, 510 eV in PBEsol and 570 eV in LAK. The conductance per area, G, is averaged over the electrons' energies at 300 K, with the atoms at rest, and is summed over 42 inequivalent k-points in r²SCAN, on a fixed mesh of 10×8. With G₁ and G₂ the perfect crystals' ballistic conductances, the specific resistance is 1/G − (1/G₁ + 1/G₂)/2, a formula that takes the arriving electrons' directions to be randomised. 1 fΩ m² is 10⁻¹⁵ Ω m². The junction is one boundary of the periodic cell, cut midway to the next on each side, and not relaxed again. The program's second, refined self-consistent run was left out.", "structure_found_by": "The clean boundary is the lowest that r²SCAN relaxed after a search on learned potentials. The learned potential PET-MAD relaxed one O atom in each of 181 of the boundary's holes, which gave 161 unlike sites that lie within 4 Å of its plane and beside a disturbed atom. This series takes that potential's three lowest, and others spread evenly over its ranks. This one was number 118 from the lowest, and r²SCAN relaxed it, with no annealing. The guests repeat with the cell.", "tests": "For three lone O and C atoms at such boundaries in Ru and Cu, finer meshes at the boundary changed the segregation energy by at most 0.025 eV (2.5%). A finer sum over k-points, with 15 Å of each crystal in place of 11, changed the added resistance by at most 3% of itself. Thicker grains weren't tested with a guest. Without one, grains about 1.7 times as thick changed the resistance by 7% in MoSi2, by 4% in Cu and by under 2% in seven other conductors. On 15 ordered grain boundaries in 11 conductors, 25 Å of each crystal in the slab changed the resistance by at most 0.5%. As a second code, SIESTA with TBtrans repeated 21 of our smaller general boundaries and faults in PBEsol, on the same structures and by the same formula. Of those, 9 had guests, and all were drawn at random. Our DFT code's whole resistance differed from SIESTA's by a median 0.9%, and by at most 19%.", "lab_check": "We found no usable measurement of what a known amount of an impurity adds to a boundary's resistance. On elemental metals' clean boundaries this method missed its lab check, as in earlier studies, since real polycrystals resisted up to several times as much. These energies haven't been compared with measurements.", "geometry": {"chosen": "At random, from the boundaries with unlike planes on the two sides that fit a small periodic cell, are turned by over 15° and lie over 10° from a symmetric one. It stands for a general boundary, but isn't a draw from a real film's.", "lower grain": {"plane": "(12 -10 -2 3)", "along_x": "[-1 -4 5 -6]"}, "upper grain": {"plane": "(-4 -6 10 13)", "along_x": "[-1 -4 5 -6]"}, "disorientation_deg": 53, "that_smallest_equivalent_rotation's_axis_from_the_boundary's_normal_deg": 54, "largest_strain_of_either_grain_in_the_plane_percent": 0.12, "r²SCAN_lattice_constants_A": [2.704, 2.704, 4.262]}, "guests_per_nm2": 0.77, "segregation_energy_eV": {"r²SCAN": -0.37, "PBEsol": -0.45, "RPBE": -0.35}, "resistance": {"r²SCAN": {"specific_resistance_fOhm_m2": 0.845, "conductance_per_fOhm_m2": 0.6775, "perfect_crystal's_ballistic_conductance_per_fOhm_m2": {"lower grain": 1.47, "upper grain": 1.73}, "percent_of_channels_reflected": {"lower grain": 53.8, "upper grain": 60.7}, "percent_that_must_reflect_for_want_of_a_channel_at_the_same_wavevector_of_this_cell": {"lower grain": 0.0, "upper grain": 15.0}, "change_in_the_resistance_on_every_other_k_point_percent": 0.6}, "PBEsol": {"specific_resistance_fOhm_m2": 0.844, "conductance_per_fOhm_m2": 0.6766, "perfect_crystal's_ballistic_conductance_per_fOhm_m2": {"lower grain": 1.46, "upper grain": 1.72}, "percent_of_channels_reflected": {"lower grain": 53.7, "upper grain": 60.6}, "percent_that_must_reflect_for_want_of_a_channel_at_the_same_wavevector_of_this_cell": {"lower grain": 0.0, "upper grain": 15.0}, "change_in_the_resistance_on_every_other_k_point_percent": 0.4}, "LAK": {"specific_resistance_fOhm_m2": 0.857, "conductance_per_fOhm_m2": 0.6728, "perfect_crystal's_ballistic_conductance_per_fOhm_m2": {"lower grain": 1.47, "upper grain": 1.73}, "percent_of_channels_reflected": {"lower grain": 54.2, "upper grain": 61.1}, "percent_that_must_reflect_for_want_of_a_channel_at_the_same_wavevector_of_this_cell": {"lower grain": 0.0, "upper grain": 15.0}, "change_in_the_resistance_on_every_other_k_point_percent": 0.6}}, "its_range_across_methods_as_percent_of_their_mean": 1.5, "resistivity_that_one_such_boundary_across_a_line_every_10_nm_would_add_uOhm_cm": {"r²SCAN": 8.45, "PBEsol": 8.44, "LAK": 8.57}, "the_clean_boundary": {"r²SCAN_energy_J_m2": 2.04, "specific_resistance_fOhm_m2": {"r²SCAN": 0.787, "PBEsol": 0.787, "LAK": 0.795}}, "added_resistance": {"fOhm_m2": {"r²SCAN": 0.058, "PBEsol": 0.057, "LAK": 0.061}, "as_percent_of_the_clean": {"r²SCAN": 7.4, "PBEsol": 7.2, "LAK": 7.7}, "agreement": "Every method has the resistance rise.", "fOhm_m2_on_every_other_k_point": {"r²SCAN": 0.058, "PBEsol": 0.056, "LAK": 0.061}}, "the_boundary": {"about": "In r²SCAN, against the perfect crystal with as many atoms. An atom is disturbed if its dozen or so nearest neighbours lie, as a root mean square, over 0.26 Å from their places on either side. Those counts, the distances and the holes are of the host's atoms alone. A guest's neighbours reach to 1.25 times its shortest bond to another element, allowing for the atoms' sizes.", "guests": [{"height_over_the_boundary's_plane_A": 1.9, "neighbours_A": [["Ru", 1.95], ["Ru", 1.95], ["Ru", 2.0], ["Ru", 2.03], ["Ru", 2.32]], "Voronoi_volume_A3": 9.6, "Bader_charge_e": -1.0}], "the_guest_in_the_bulk": {"sort": "an added atom", "neighbours_A": [["Ru", 1.88], ["Ru", 1.91], ["Ru", 1.91], ["Ru", 1.91]], "Voronoi_volume_A3": 9.9, "Bader_charge_e": -0.98}, "farthest_that_a_host_atom_moved_A": 1.03, "with_the_guests": {"repeat's_area_A2": 129.8, "excess_volume_A3_per_A2": 0.31, "disturbed_atoms_per_nm2": 35.4, "thickness_of_their_layer_A": 6.2, "change_in_pairs_within_3.24_A_per_nm2": {"Ru–Ru": -17.7}, "shortest_distances_A": {"Ru–Ru": {"here": 2.34, "in_the_bulk": 2.64}}, "roomiest_hole's_distance_to_its_atoms_A": {"here": 2.2, "in_the_bulk": 1.89}}, "clean": {"repeat's_area_A2": 129.8, "excess_volume_A3_per_A2": 0.25, "disturbed_atoms_per_nm2": 33.9, "thickness_of_their_layer_A": 5.7, "change_in_pairs_within_3.24_A_per_nm2": {"Ru–Ru": -14.6}, "shortest_distances_A": {"Ru–Ru": {"here": 2.32, "in_the_bulk": 2.64}}, "roomiest_hole's_distance_to_its_atoms_A": {"here": 2.17, "in_the_bulk": 1.89}}}, "structure": {"repeat_in_the_plane_A": [[11.129, 0.0, 0.0], [1.6223, 11.665, 0.0]], "lower_crystal": {"fills_the_heights_below_A": 0.0, "vectors_A": [[11.129, 0.0, 0.0], [1.6223, 11.665, 0.0], [-1.6306, -4.7782, 0.208]], "atoms_A": [["Ru", 2.94, 4.907, -0.087], ["Ru", 1.634, 3.527, 1.751]]}, "atoms_between_A": [["Ru", 9.804, 6.755, 0.086], ["Ru", 1.314, 0.132, 0.117], ["Ru", 8.177, 1.975, 0.283], ["Ru", 1.301, 7.016, 0.331], ["Ru", 8.167, 8.869, 0.506], ["Ru", 10.801, 2.232, 0.519], ["Ru", 6.542, 4.085, 0.694], ["Ru", 10.779, 9.124, 0.751], ["Ru", 6.527, 10.978, 0.919], ["Ru", 9.147, 4.342, 0.931], ["Ru", 4.907, 6.19, 1.13], ["Ru", 9.141, 11.227, 1.158], ["Ru", 3.271, 1.418, 1.322], ["Ru", 7.515, 6.459, 1.366], ["Ru", 3.259, 8.325, 1.559], ["Ru", 5.885, 1.674, 1.6], ["Ru", 1.649, 3.529, 1.738], ["Ru", 5.882, 8.573, 1.781], ["Ru", 1.616, 10.424, 1.956], ["Ru", 4.267, 3.777, 1.988], ["Ru", 11.132, 5.638, 2.14], ["Ru", 4.235, 10.692, 2.24], ["Ru", 9.496, 0.827, 2.36], ["Ru", 2.628, 5.901, 2.425], ["Ru", 0.994, 1.114, 2.592], ["Ru", 9.473, 7.743, 2.605], ["Ru", 7.846, 2.956, 2.805], ["Ru", 12.095, 8.015, 2.838], ["Ru", 10.473, 3.229, 2.972], ["Ru", 7.835, 9.857, 3.014], ["Ru", 6.227, 5.063, 3.232], ["Ru", 10.463, 10.085, 3.267], ["Ru", 8.851, 5.307, 3.44], ["Ru", 4.563, 0.301, 3.473], ["Ru", 4.599, 7.187, 3.631], ["Ru", 7.169, 0.545, 3.661], ["Ru", 2.985, 2.376, 3.838], ["Ru", 7.186, 7.468, 3.871], ["Ru", 2.897, 9.304, 4.045], ["Ru", 5.585, 2.657, 4.154], ["Ru", 1.365, 4.52, 4.24], ["Ru", 5.531, 9.569, 4.31], ["Ru", 12.395, 11.377, 4.427], ["Ru", 3.968, 4.754, 4.476], ["Ru", 10.851, 6.608, 4.625], ["Ru", 9.12, 1.809, 4.757], ["Ru", 3.836, 11.647, 4.808], ["Ru", 2.282, 6.894, 4.883], ["Ru", 0.661, 2.173, 4.932], ["Ru", 9.173, 8.727, 5.09], ["Ru", 7.538, 3.907, 5.381], ["Ru", 11.753, 8.947, 5.399], ["Ru", 10.183, 4.194, 5.403], ["Ru", 7.485, 10.852, 5.48], ["Ru", 5.91, 6.05, 5.667], ["Ru", 10.066, 11.072, 5.718], ["Ru", 8.546, 6.325, 5.792], ["Ru", 4.225, 1.281, 5.956], ["Ru", 4.166, 8.19, 5.981], ["Ru", 6.892, 1.49, 6.236], ["Ru", 2.766, 3.341, 6.291], ["Ru", 6.844, 8.53, 6.45], ["Ru", 1.05, 5.57, 6.769], ["Ru", 0.171, 0.763, 6.769], ["Ru", 5.331, 3.607, 6.772], ["Ru", 3.652, 5.725, 6.857], ["Ru", 5.053, 10.493, 6.866], ["Ru", 2.466, 10.037, 6.935], ["Ru", 10.408, 7.372, 7.085], ["Ru", 9.195, 2.419, 7.125], ["Ru", 0.895, 3.116, 7.678], ["Ru", 9.85, 4.894, 7.793], ["Ru", 7.306, 6.396, 7.876], ["Ru", 10.914, 11.344, 7.909], ["Ru", 8.288, 11.027, 7.952], ["Ru", 2.378, 7.592, 8.047], ["Ru", 5.018, 7.674, 8.153], ["Ru", 7.454, 3.909, 8.381], ["Ru", 4.422, 0.705, 8.417], ["Ru", 1.808, 0.403, 8.573], ["Ru", 11.217, 8.902, 8.693], ["Ru", 8.569, 8.497, 8.801], ["Ru", 5.276, 5.185, 8.882], ["Ru", 2.665, 4.927, 9.025], ["Ru", 10.554, 1.542, 9.098], ["Ru", 6.33, 9.805, 9.149], ["O", 10.336, 3.56, 9.203], ["Ru", 7.892, 1.375, 9.223], ["Ru", 3.71, 9.56, 9.339], ["Ru", 11.532, 6.229, 9.371], ["Ru", 5.589, 2.672, 9.598], ["Ru", 8.851, 6.009, 9.815], ["Ru", 2.998, 2.433, 9.817], ["Ru", 12.566, 10.801, 9.855], ["Ru", 9.893, 10.54, 10.123], ["Ru", 6.624, 7.252, 10.158], ["Ru", 0.821, 3.729, 10.289], ["Ru", 3.964, 6.967, 10.33], ["Ru", 5.973, 0.1, 10.467], ["Ru", 1.709, 8.229, 10.617], ["Ru", 9.046, 3.434, 10.66], ["Ru", 5.012, 11.51, 10.71], ["Ru", 10.212, 7.972, 10.909], ["Ru", 6.894, 4.693, 10.949], ["Ru", 1.116, 1.108, 11.088], ["Ru", 4.316, 4.411, 11.127], ["Ru", 7.92, 9.246, 11.309], ["Ru", 9.553, 0.847, 11.386], ["Ru", 2.02, 5.686, 11.488], ["Ru", 5.3, 9.0, 11.538], ["Ru", 7.22, 2.093, 11.725], ["Ru", 10.537, 5.441, 11.789], ["Ru", 3.04, 10.232, 11.886], ["Ru", 4.629, 1.871, 11.94], ["Ru", 11.54, 9.982, 12.173], ["Ru", 8.239, 6.699, 12.226], ["Ru", 2.361, 3.116, 12.33], ["Ru", 5.622, 6.433, 12.416], ["Ru", 9.233, 11.239, 12.579], ["Ru", 10.868, 2.867, 12.603], ["Ru", 3.356, 7.699, 12.769], ["Ru", 6.622, 10.984, 12.799], ["Ru", 11.856, 7.438, 12.997], ["Ru", 8.584, 4.147, 13.031], ["Ru", 2.713, 0.579, 13.168], ["Ru", 5.947, 3.877, 13.237], ["Ru", 9.566, 8.697, 13.39], ["Ru", 0.09, 0.318, 13.414], ["Ru", 3.66, 5.145, 13.612], ["Ru", 6.937, 8.447, 13.638], ["Ru", 8.906, 1.583, 13.818], ["Ru", 1.072, 4.874, 13.822], ["Ru", 4.647, 9.694, 14.018], ["Ru", 6.289, 1.328, 14.055], ["Ru", 9.903, 6.152, 14.238], ["Ru", 2.037, 9.442, 14.249], ["Ru", 4.009, 2.585, 14.425], ["Ru", 7.268, 5.885, 14.498], ["Ru", 10.878, 10.697, 14.635], ["Ru", 1.393, 2.331, 14.66], ["Ru", 4.965, 7.15, 14.863], ["Ru", 8.246, 10.439, 14.897], ["Ru", 10.229, 3.596, 15.055], ["Ru", 2.363, 6.89, 15.088]], "upper_crystal": {"fills_the_heights_above_A": 15.178, "vectors_A": [[11.129, 0.0, 0.0], [1.6223, 11.665, 0.0], [-5.8868, -3.5539, 0.2078]], "atoms_A": [["Ru", 3.675, 5.139, 13.602], ["Ru", 2.368, 6.888, 15.092]]}}, "run_times": ["relaxations of the guest in the boundary's holes, on the learned potential PET-MAD (288 atoms): 645 s on 32 vCPUs (Intel Xeon).", "r²SCAN relaxation of the boundary with its guest, in our DFT code (288 atoms): 26 s on one H200.", "r²SCAN single points of the grains' perfect crystals, in our DFT code, 2 runs (2 atoms): 6 to 27 s each on one H200.", "r²SCAN relaxation of the clean boundary, in our DFT code (286 atoms): 12 s on one H200.", "relaxations of the guest in the perfect crystal's holes, on the learned potential PET-MAD (145 atoms): 95 s on 16 vCPUs (Intel Xeon).", "r²SCAN relaxation of the guest in the perfect crystal, in our DFT code, 3 runs (144 to 145 atoms): 184 to 344 s each on 16 vCPUs (AMD EPYC).", "r²SCAN single point of the perfect supercell, in our DFT code (144 atoms): 56 s on 16 vCPUs (AMD EPYC).", "r²SCAN single point of the guest in the perfect crystal, in our DFT code (145 atoms): 90 s on one H200.", "r²SCAN single point of the perfect supercell, in our DFT code (144 atoms): 72 s on one H200.", "PBEsol relaxation of the bulk, in our DFT code (2 atoms): 8 s on 16 vCPUs (AMD EPYC).", "PBEsol single point of the guest in the perfect crystal, in our DFT code (145 atoms): 56 s on one H200.", "PBEsol single point of the perfect supercell, in our DFT code (144 atoms): 40 s on one H200.", "RPBE relaxation of the bulk, in our DFT code (2 atoms): 9 s on 16 vCPUs (AMD EPYC).", "RPBE single point of the guest in the perfect crystal, in our DFT code (145 atoms): 57 s on one H200.", "RPBE single point of the perfect supercell, in our DFT code (144 atoms): 44 s on one H200.", "r²SCAN single point of the bicrystal with its guests, in our DFT code (288 atoms): 117 s on one H200.", "PBEsol single point of the bicrystal with its guests, in our DFT code (288 atoms): 59 s on one H200.", "PBEsol single points of the grains' perfect crystals, in our DFT code (2 atoms): 13 s on one H200.", "RPBE single point of the bicrystal with its guests, in our DFT code (288 atoms): 71 s on one H200.", "RPBE single points of the grains' perfect crystals, in our DFT code (2 atoms): 12 s on one H200.", "r²SCAN single point of the bicrystal, in our DFT code (286 atoms): 119 s on one H200.", "PBEsol single point of the bicrystal, in our DFT code (286 atoms): 53 s on one H200.", "RPBE single point of the bicrystal, in our DFT code (286 atoms): 68 s on one H200.", "r²SCAN transmission in our DFT code, 2 runs (431 to 432 atoms): 466 to 468 s each on one H200.", "PBEsol transmission in our DFT code, 2 runs (431 to 432 atoms): 419 to 436 s each on one H200.", "LAK transmission in our DFT code, 2 runs (431 to 432 atoms): 505 to 527 s each on one H200.", "r²SCAN relaxation of the boundary with its guests taken out again, in our DFT code (286 atoms): 51 s on one H200."]}